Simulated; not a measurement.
{"material": "amorphous Al₀.₈B₀.₂O₁.₅ on monolayer MoS₂", "family": "amorphous insulators on monolayer channels", "design": {"channel": "MoS2", "host": "Al", "guest": "B", "share": 0.2, "nitrogen": 0}, "what": "one periodic stack of amorphous Al₀.₈B₀.₂O₁.₅ and monolayer MoS₂, with two interfaces", "formula": "Al45Mo12B11H8O88S24", "method": "A stack is periodic, with one perfect trigonal prismatic sheet of 12 formula units between the two faces of a film of the insulator. The film was melted and quenched alone by the learned potential PET-MAD, with every mass set to 25 u, and four hydrogens on each face, which extra anions balance (two H₂O in an oxide). Restraints kept it within 21 Å, the anions apart, and each hydrogen on an anion near its face. That potential, with D3's dispersion, laid the sheet on the film and set the stack's height. Then r²SCAN+rVV10 relaxed its atoms for up to about eight steps at Γ, and r²SCAN at one other k-point lined up the sheet and the film's middle by the potentials at their atoms. The insulator's edges are medians over 6 cells of the glass alone, which PET-MAD quenched and r²SCAN relaxed. They are from PBE0 with 1/ε∞ of exact exchange, in one snapshot of PET-MAD's zero-point and 300 K vibrations. The sheet is cut from the 2H crystal, as r²SCAN+rVV10 relaxes that. Its edges are the free sheet's in HSE06, each moved as spin–orbit coupling moves r²SCAN's. The code is our DFT code, but for the crystal, the spin–orbit shifts and the glass's ε∞, which are VASP's.", "check_against_measurements": {"summary": "This method failed its check, against 20 barriers for holes by photoemission on MoS₂ and WS₂ of one or more layers. A change of insulator was 1.31 eV off (root mean square), where 0.5 was allowed and predicting no change gives 1.28. The values were 1.0 eV off, and the worst, one each of TiO₂ and ZnO, 2.5 eV. Three changes of channel on silica were 0.95 eV off, against 0.57. Six conduction edges by internal photoemission were from 0.4 eV too low to 1.4 eV too high. These figures are from before hydrogen was tethered to the anions in the melt. The channel's gap, which the barrier for electrons subtracts, is unchecked, as are the density, the permittivity and the bonds.", "properties": {}}, "caveats": ["The barriers rest on the dipoles of the film's faces, which the potential and the assumed amount of hydrogen set, and the standard errors leave that out. The potential feels no long-range field, and nothing keeps a film unpolarised. So a stack's barriers are for the film's middle, between faces whose own can differ by 2 eV. An insulator that is grown on a sheet may meet it quite differently, and its screening of the sheet's gap isn't included.", "A stack has a gap if r²SCAN gives it over 0.3 eV at its one k-point. The others are averaged in, and the mean is unsound if they are the majority.", "By our own rule, a cell is partly crystallised if its cations' strongest Bragg peak is over half a perfect crystal's. Glassy ones have 0.15 to 0.4 of it, and some lie between.", "The hybrid's gaps of these glasses can miss those of real films by about 2 eV either way. Silica's is 9.9 eV against a measured 8.9 (Afanas'ev and Stesmans, 2000).", "The quick quench leaves defects in some films, such as molecules of water, or silicon with under four anions."], "against_photoemission": "This very pair wasn't compared. In the check's Al₂O₃ on monolayer MoS₂, the insulator's conduction edge over the channel's valence edge is 0.31 eV above one group's measured value, and the barrier for holes is 0.61 eV below one group's measured value. In the check's Al₂O₃ on multilayer MoS₂, the barrier for holes is within 0.1 eV of the median of 2 series of measurements (whose values span 0.0 eV). This design may miss by another amount.", "this_stack": {"electron_barrier_ev": 2.806, "hole_barrier_ev": 2.788, "r2scan_gap_at_one_k_point_ev": 2.148}, "mean_of_all_stacks": {"electron_barrier_ev": 2.609, "hole_barrier_ev": 2.985, "percent_with_a_gap": 100.0}, "partly_crystallised": false, "strongest_bragg_peak_of_the_cations": 0.149, "closest_pair_across_without_hydrogen": {"atoms": "S–O", "angstrom": 3.15}, "hydrogens_on_no_anion": 0, "oxygens_with_two_or_more_hydrogens": 1, "quench_ps": 15.0, "structure_from_learned_potential": {"lattice_angstrom": [[11.0, 0.0, 0.0], [-5.5, 9.526, 0.0], [0.0, 0.0, 25.575]], "sites_fractional": [["Mo", 0.1651, 0.6706, 0.0623], ["S", 0.8319, 0.3391, 0.0027], ["S", 0.8324, 0.3371, 0.1239], ["Mo", 0.3322, 0.0043, 0.0624], ["S", 0.9984, 0.6701, 0.002], ["S", 0.0003, 0.6714, 0.1238], ["Mo", 0.1658, 0.1704, 0.0628], ["S", 0.833, 0.8364, 0.0016], ["S", 0.8329, 0.8381, 0.1229], ["Mo", 0.3328, 0.5039, 0.0626], ["S", 0.0007, 0.171, 0.0016], ["S", 0.999, 0.1703, 0.1234], ["Mo", 0.4989, 0.8371, 0.0617], ["S", 0.1661, 0.504, 0.0018], ["S", 0.1663, 0.5047, 0.1233], ["Mo", 0.4992, 0.3372, 0.063], ["S", 0.1654, 0.0039, 0.0018], ["S", 0.166, 0.0042, 0.1236], ["Mo", 0.6656, 0.6702, 0.0626], ["S", 0.333, 0.3371, 0.0021], ["S", 0.3322, 0.3377, 0.1236], ["Mo", 0.8344, 0.0044, 0.0617], ["S", 0.4992, 0.6696, 0.0015], ["S", 0.4987, 0.6713, 0.1232], ["Mo", 0.6659, 0.1718, 0.0622], ["S", 0.3317, 0.8377, 0.0013], ["S", 0.3316, 0.8374, 0.1225], ["Mo", 0.8326, 0.5044, 0.0634], ["S", 0.4989, 0.1715, 0.0017], ["S", 0.4991, 0.1702, 0.1234], ["Mo", 0.9994, 0.8369, 0.0627], ["S", 0.666, 0.5034, 0.0023], ["S", 0.6655, 0.5044, 0.1239], ["Mo", 0.9988, 0.3369, 0.0627], ["S", 0.6668, 0.005, 0.0011], ["S", 0.6687, 0.0054, 0.1212], ["O", 0.0994, 0.7186, 0.5825], ["O", 0.6549, 0.9721, 0.6299], ["B", 0.3158, 0.0277, 0.3978], ["O", 0.3369, 0.2336, 0.5272], ["O", 0.189, 0.3276, 0.7377], ["O", 0.5545, 0.2949, 0.7959], ["Al", 0.185, 0.6586, 0.7748], ["O", 0.1686, 0.1564, 0.2913], ["O", 0.6636, 0.7634, 0.7978], ["B", 0.2206, 0.4962, 0.8412], ["O", 0.1046, 0.4344, 0.294], ["Al", 0.7804, 0.4057, 0.5244], ["O", 0.3186, 0.2277, 0.8129], ["Al", 0.3722, 0.8889, 0.2623], ["O", 0.4227, 0.94, 0.6911], ["Al", 0.9326, 0.638, 0.6095], ["Al", 0.4875, 0.6577, 0.7702], ["O", 0.133, 0.5468, 0.5388], ["Al", 0.0732, 0.9959, 0.3339], ["O", 0.8288, 0.4371, 0.7511], ["O", 0.1315, 0.0407, 0.484], ["B", 0.756, 0.1456, 0.2736], ["O", 0.8335, 0.2847, 0.5523], ["O", 0.8604, 0.9305, 0.6816], ["O", 0.6815, 0.9982, 0.5233], ["B", 0.4224, 0.1902, 0.7965], ["O", 0.6874, 0.842, 0.3313], ["O", 0.3612, 0.2182, 0.6928], ["O", 0.5752, 0.7749, 0.7107], ["O", 0.5602, 0.5172, 0.5171], ["O", 0.3238, 0.0235, 0.5182], ["Al", 0.8799, 0.3658, 0.412], ["O", 0.6825, 0.7672, 0.2415], ["O", 0.9526, 0.8364, 0.305], ["O", 0.5081, 0.308, 0.6005], ["O", 0.725, 0.2318, 0.6647], ["Al", 0.186, 0.3254, 0.304], ["Al", 0.5649, 0.2787, 0.4402], ["O", 0.3512, 0.5272, 0.8221], ["B", 0.1203, 0.6604, 0.5401], ["O", 0.1556, 0.7882, 0.7532], ["Al", 0.3697, 0.5788, 0.6118], ["B", 0.9299, 0.4065, 0.7614], ["B", 0.8691, 0.1546, 0.7959], ["Al", 0.6844, 0.0924, 0.3776], ["O", 0.731, 0.5965, 0.3257], ["O", 0.1265, 0.7279, 0.4907], ["Al", 0.4869, 0.3733, 0.6619], ["Al", 0.6346, 0.9003, 0.2704], ["O", 0.1688, 0.3108, 0.3729], ["O", 0.9047, 0.0768, 0.4663], ["O", 0.4021, 0.1542, 0.4192], ["O", 0.3014, 0.9073, 0.416], ["O", 0.3193, 0.4895, 0.4609], ["O", 0.0324, 0.3166, 0.6438], ["B", 0.2549, 0.1005, 0.5072], ["O", 0.903, 0.0735, 0.5879], ["O", 0.3739, 0.0569, 0.7835], ["Al", 0.7247, 0.6827, 0.5264], ["Al", 0.3408, 0.1588, 0.301], ["O", 0.5142, 0.9129, 0.2208], ["B", 0.7692, 0.7281, 0.7923], ["O", 0.2923, 0.625, 0.3676], ["O", 0.5777, 0.4389, 0.4214], ["O", 0.6439, 0.069, 0.3108], ["Al", 0.1798, 0.4316, 0.5109], ["Al", 0.2874, 0.9488, 0.7316], ["O", 0.895, 0.4721, 0.6361], ["Al", 0.0041, 0.1893, 0.4091], ["O", 0.1606, 0.9953, 0.6987], ["O", 0.4716, 0.5018, 0.6283], ["O", 0.0633, 0.4939, 0.7391], ["O", 0.9311, 0.1401, 0.8416], ["O", 0.0959, 0.0204, 0.8408], ["O", 0.2433, 0.0289, 0.3529], ["B", 0.0043, 0.2714, 0.8663], ["O", 0.9878, 0.7323, 0.3944], ["Al", 0.9599, 0.6732, 0.4571], ["Al", 0.0741, 0.2124, 0.5995], ["O", 0.1655, 0.5804, 0.837], ["O", 0.3004, 0.4523, 0.5624], ["Al", 0.9165, 0.6439, 0.3367], ["Al", 0.771, 0.7634, 0.3004], ["O", 0.9035, 0.4708, 0.3571], ["Al", 0.7812, 0.9189, 0.6205], ["O", 0.7868, 0.0575, 0.2477], ["Al", 0.7465, 0.8913, 0.7384], ["Al", 0.5091, 0.5518, 0.4526], ["Al", 0.8768, 0.3084, 0.6193], ["O", 0.5083, 0.5965, 0.3808], ["O", 0.6189, 0.7343, 0.4727], ["O", 0.4297, 0.8426, 0.5071], ["O", 0.7858, 0.0528, 0.7637], ["O", 0.0617, 0.2632, 0.5345], ["O", 0.8826, 0.8364, 0.7651], ["O", 0.37, 0.0437, 0.2649], ["B", 0.2304, 0.1303, 0.6742], ["Al", 0.2192, 0.4727, 0.405], ["O", 0.4528, 0.7894, 0.3012], ["Al", 0.4165, 0.7656, 0.6858], ["Al", 0.4366, 0.4037, 0.5629], ["O", 0.333, 0.4864, 0.2768], ["Al", 0.9429, 0.4313, 0.2942], ["O", 0.4868, 0.4926, 0.7552], ["O", 0.6043, 0.2771, 0.5076], ["O", 0.001, 0.0255, 0.3903], ["O", 0.8682, 0.481, 0.4638], ["Al", 0.272, 0.6154, 0.2973], ["O", 0.8701, 0.2025, 0.3781], ["Al", 0.5886, 0.875, 0.4735], ["O", 0.4548, 0.3337, 0.3168], ["Al", 0.4697, 0.1728, 0.5545], ["O", 0.2794, 0.5743, 0.6689], ["O", 0.9194, 0.718, 0.6637], ["Al", 0.633, 0.4586, 0.7679], ["O", 0.9085, 0.2935, 0.7885], ["O", 0.9329, 0.3063, 0.9003], ["O", 0.7333, 0.7801, 0.5795], ["O", 0.5798, 0.9184, 0.407], ["Al", 0.319, 0.3742, 0.7827], ["O", 0.1458, 0.3557, 0.8571], ["O", 0.6858, 0.2351, 0.4129], ["Al", 0.5133, 0.7582, 0.3632], ["O", 0.1772, 0.1612, 0.632], ["Al", 0.8674, 0.1342, 0.5276], ["Al", 0.9709, 0.8603, 0.7018], ["O", 0.2231, 0.7218, 0.2612], ["O", 0.8125, 0.5681, 0.5541], ["O", 0.6407, 0.4394, 0.6976], ["Al", 0.5648, 0.4787, 0.3549], ["O", 0.9676, 0.5992, 0.2744], ["O", 0.5027, 0.0567, 0.5916], ["O", 0.0513, 0.3822, 0.4406], ["Al", 0.773, 0.4052, 0.687], ["O", 0.7541, 0.6038, 0.8027], ["Al", 0.9657, 0.9527, 0.4562], ["O", 0.4325, 0.7594, 0.6096], ["O", 0.356, 0.707, 0.7545], ["Al", 0.5332, 0.9159, 0.5706], ["O", 0.881, 0.7748, 0.4816], ["Al", 0.2998, 0.8742, 0.4816], ["Al", 0.1445, 0.4217, 0.6972], ["O", 0.8119, 0.2837, 0.2664], ["Al", 0.5759, 0.0638, 0.6545], ["H", 0.4235, 0.4965, 0.2701], ["H", 0.0705, 0.6639, 0.2628], ["H", 0.7179, 0.7766, 0.2062], ["H", 0.5565, 0.99, 0.1966], ["H", 0.2227, 0.1387, 0.8227], ["H", 0.9885, 0.4005, 0.9135], ["H", 0.0219, 0.0453, 0.8397], ["H", 0.0631, 0.9373, 0.8196]]}, "structure_after_r2scan": {"lattice_angstrom": [[11.0, 0.0, 0.0], [-5.5, 9.526, 0.0], [0.0, 0.0, 25.575]], "sites_fractional": [["Mo", 0.1565, 0.7333, 0.0549], ["S", 0.8229, 0.401, 0.994], ["S", 0.8234, 0.4002, 0.1162], ["Mo", 0.3233, 0.0668, 0.0549], ["S", 0.9899, 0.7334, 0.9939], ["S", 0.9904, 0.7338, 0.1162], ["Mo", 0.1566, 0.2333, 0.0549], ["S", 0.8237, 0.9004, 0.9937], ["S", 0.8231, 0.8998, 0.116], ["Mo", 0.323, 0.5664, 0.0545], ["S", 0.99, 0.2331, 0.9938], ["S", 0.9899, 0.2334, 0.1161], ["Mo", 0.4898, 0.8999, 0.0547], ["S", 0.1559, 0.5664, 0.9936], ["S", 0.1564, 0.5662, 0.1159], ["Mo", 0.4897, 0.4001, 0.0549], ["S", 0.1567, 0.0669, 0.9937], ["S", 0.1568, 0.0668, 0.116], ["Mo", 0.6565, 0.7335, 0.0545], ["S", 0.3232, 0.3997, 0.9936], ["S", 0.323, 0.4002, 0.1159], ["Mo", 0.8237, 0.0668, 0.0549], ["S", 0.4898, 0.7333, 0.9934], ["S", 0.4893, 0.7325, 0.1154], ["Mo", 0.6566, 0.2343, 0.0548], ["S", 0.3231, 0.9, 0.9938], ["S", 0.3234, 0.9, 0.1159], ["Mo", 0.8236, 0.5671, 0.0552], ["S", 0.4898, 0.2337, 0.9937], ["S", 0.4897, 0.2336, 0.116], ["Mo", 0.9902, 0.9002, 0.0549], ["S", 0.6568, 0.5666, 0.9938], ["S", 0.6564, 0.5672, 0.116], ["Mo", 0.9894, 0.3998, 0.0548], ["S", 0.657, 0.0674, 0.9937], ["S", 0.657, 0.0677, 0.1153], ["O", 0.1017, 0.7003, 0.5856], ["O", 0.6601, 0.9571, 0.6325], ["B", 0.3204, 0.0119, 0.3996], ["O", 0.3426, 0.2176, 0.5298], ["O", 0.1958, 0.3076, 0.7379], ["O", 0.5451, 0.2739, 0.8013], ["Al", 0.1878, 0.6477, 0.7758], ["O", 0.1747, 0.1421, 0.2931], ["O", 0.6618, 0.7373, 0.8013], ["B", 0.2121, 0.485, 0.8444], ["O", 0.1115, 0.4193, 0.2961], ["Al", 0.7842, 0.3896, 0.5263], ["O", 0.3102, 0.2099, 0.8191], ["Al", 0.3794, 0.8735, 0.2625], ["O", 0.4269, 0.9252, 0.694], ["Al", 0.9347, 0.621, 0.6124], ["Al", 0.4862, 0.6403, 0.7734], ["O", 0.1402, 0.5332, 0.5404], ["Al", 0.0785, 0.9812, 0.3356], ["O", 0.8367, 0.4111, 0.756], ["O", 0.1364, 0.0258, 0.4862], ["B", 0.7637, 0.1301, 0.2742], ["O", 0.8377, 0.2701, 0.5554], ["O", 0.862, 0.9154, 0.6856], ["O", 0.6871, 0.9833, 0.5255], ["B", 0.4121, 0.1692, 0.8017], ["O", 0.6928, 0.8271, 0.332], ["O", 0.3682, 0.196, 0.6939], ["O", 0.5762, 0.7533, 0.7135], ["O", 0.5663, 0.5021, 0.5189], ["O", 0.3292, 0.0076, 0.5197], ["Al", 0.885, 0.3497, 0.4138], ["O", 0.6835, 0.7482, 0.2429], ["O", 0.9574, 0.8221, 0.3065], ["O", 0.5174, 0.2927, 0.6019], ["O", 0.7261, 0.2157, 0.6678], ["Al", 0.1947, 0.3121, 0.306], ["Al", 0.57, 0.2627, 0.4413], ["O", 0.34, 0.5058, 0.8257], ["B", 0.1245, 0.645, 0.5427], ["O", 0.1556, 0.7722, 0.751], ["Al", 0.3786, 0.5635, 0.6148], ["B", 0.9411, 0.3828, 0.7599], ["B", 0.8545, 0.1314, 0.7983], ["Al", 0.6907, 0.0767, 0.3786], ["O", 0.7363, 0.5812, 0.3272], ["O", 0.1301, 0.7137, 0.4935], ["Al", 0.4934, 0.3526, 0.6633], ["Al", 0.6392, 0.8847, 0.2711], ["O", 0.1759, 0.2969, 0.3749], ["O", 0.9108, 0.0629, 0.4685], ["O", 0.4063, 0.1382, 0.4212], ["O", 0.3052, 0.8908, 0.4179], ["O", 0.3247, 0.4744, 0.4627], ["O", 0.0351, 0.3017, 0.646], ["B", 0.26, 0.0848, 0.5093], ["O", 0.9089, 0.0566, 0.59], ["O", 0.3621, 0.0366, 0.7874], ["Al", 0.7293, 0.6684, 0.5286], ["Al", 0.3472, 0.1434, 0.3025], ["O", 0.5208, 0.8969, 0.2201], ["B", 0.7681, 0.704, 0.7952], ["O", 0.2996, 0.6105, 0.3688], ["O", 0.5829, 0.4233, 0.4233], ["O", 0.6516, 0.0538, 0.3115], ["Al", 0.1875, 0.4181, 0.5135], ["Al", 0.289, 0.9352, 0.7327], ["O", 0.8968, 0.4567, 0.6409], ["Al", 0.0106, 0.175, 0.4111], ["O", 0.1611, 0.9807, 0.7001], ["O", 0.4768, 0.4822, 0.6314], ["O", 0.0757, 0.481, 0.7418], ["O", 0.8981, 0.1432, 0.8503], ["O", 0.0701, 0.0174, 0.846], ["O", 0.2485, 0.0132, 0.3544], ["B", 0.9799, 0.2836, 0.8653], ["O", 0.9919, 0.7149, 0.3964], ["Al", 0.964, 0.6573, 0.4593], ["Al", 0.0781, 0.1984, 0.6018], ["O", 0.1683, 0.5791, 0.8397], ["O", 0.3092, 0.4396, 0.5644], ["Al", 0.9207, 0.627, 0.3387], ["Al", 0.7761, 0.7478, 0.3015], ["O", 0.9072, 0.4536, 0.3587], ["Al", 0.7862, 0.9035, 0.6233], ["O", 0.7927, 0.0406, 0.2482], ["Al", 0.7452, 0.8681, 0.7417], ["Al", 0.5151, 0.5372, 0.4544], ["Al", 0.8786, 0.2937, 0.6226], ["O", 0.5161, 0.583, 0.3827], ["O", 0.6243, 0.7196, 0.4751], ["O", 0.4353, 0.8274, 0.5089], ["O", 0.7666, 0.0141, 0.7741], ["O", 0.0672, 0.2501, 0.537], ["O", 0.8816, 0.8144, 0.7681], ["O", 0.3775, 0.0286, 0.2663], ["B", 0.2346, 0.1151, 0.6758], ["Al", 0.2241, 0.4588, 0.4068], ["O", 0.4586, 0.7767, 0.3024], ["Al", 0.42, 0.7495, 0.6884], ["Al", 0.4434, 0.3881, 0.565], ["O", 0.3407, 0.4732, 0.2784], ["Al", 0.9494, 0.4154, 0.296], ["O", 0.4844, 0.4752, 0.761], ["O", 0.6093, 0.2601, 0.5087], ["O", 0.0079, 0.0113, 0.3923], ["O", 0.8724, 0.4647, 0.4657], ["Al", 0.2782, 0.6013, 0.2982], ["O", 0.876, 0.1863, 0.3795], ["Al", 0.5947, 0.8607, 0.4752], ["O", 0.4609, 0.3176, 0.3191], ["Al", 0.4756, 0.1561, 0.5559], ["O", 0.2869, 0.5574, 0.6718], ["O", 0.9191, 0.7035, 0.6654], ["Al", 0.6241, 0.4364, 0.7727], ["O", 0.9242, 0.256, 0.7713], ["O", 0.9129, 0.3524, 0.881], ["O", 0.7362, 0.7643, 0.5822], ["O", 0.5862, 0.9033, 0.4084], ["Al", 0.3157, 0.3569, 0.7866], ["O", 0.1243, 0.3468, 0.8608], ["O", 0.6908, 0.2186, 0.4141], ["Al", 0.5187, 0.7432, 0.3643], ["O", 0.1846, 0.1517, 0.6342], ["Al", 0.8733, 0.1194, 0.5299], ["Al", 0.9733, 0.8438, 0.7046], ["O", 0.2305, 0.7063, 0.2607], ["O", 0.8169, 0.5511, 0.5565], ["O", 0.6408, 0.4178, 0.7034], ["Al", 0.5702, 0.4637, 0.3567], ["O", 0.9744, 0.5841, 0.2766], ["O", 0.5064, 0.0394, 0.5935], ["O", 0.0558, 0.3671, 0.4418], ["Al", 0.7765, 0.3881, 0.6925], ["O", 0.7546, 0.58, 0.8054], ["Al", 0.9709, 0.9379, 0.4583], ["O", 0.4378, 0.7436, 0.6122], ["O", 0.3597, 0.6942, 0.7576], ["Al", 0.5388, 0.8995, 0.5727], ["O", 0.8857, 0.7596, 0.4839], ["Al", 0.3041, 0.8577, 0.4835], ["Al", 0.1502, 0.4038, 0.699], ["O", 0.8203, 0.2687, 0.2669], ["Al", 0.579, 0.0478, 0.6565], ["H", 0.431, 0.4856, 0.2695], ["H", 0.0752, 0.6485, 0.2638], ["H", 0.7099, 0.7501, 0.2069], ["H", 0.5653, 0.9731, 0.1954], ["H", 0.2117, 0.1273, 0.8288], ["H", 0.9755, 0.4525, 0.8844], ["H", 0.0079, 0.0556, 0.8521], ["H", 0.02, 0.9408, 0.8216]]}, "definitions": "The barrier for holes is the channel's valence edge less the insulator's, and that for electrons is the insulator's conduction edge less the channel's. By our own rule, the glass's valence edge passes over one filled level for every 20 anions, which in oxides usually puts it 0.2 to 0.7 eV under the highest, and with nitrogen can put it further. Its conduction edge passes over up to as many empty levels that are spread over fewer than ten atoms.", "run_times": ["r²SCAN and HSE06 on the channel in our DFT code, 2 runs (3 to 12 atoms): 8 to 30 s each on 16 vCPUs (AMD EPYC, Intel Xeon).", "melt, quench and vibrations of the glass with PET-MAD, 6 runs (125 atoms): 2,218 to 2,417 s each on 4 vCPUs (AMD EPYC).", "r²SCAN relaxation of the glass in our DFT code, 6 runs (125 atoms): 104 to 280 s each on 16 vCPUs (AMD EPYC).", "levels of the glass in our DFT code, once with HSE06 and twice with dielectric-dependent PBE0, 6 runs (125 atoms): 142 to 406 s each on 16 vCPUs (AMD EPYC, Intel Xeon).", "melt and quench of the film with PET-MAD, 16 runs (152 atoms): 932 to 2,640 s each on 4 vCPUs (AMD EPYC, Intel Xeon).", "relaxation of the sheet on the film with PET-MAD and D3, 16 runs (188 atoms): 267 to 714 s each on 4 vCPUs (AMD EPYC, Intel Xeon).", "r²SCAN+rVV10 relaxation of the stack in our DFT code, 16 runs (188 atoms): 43 to 129 s each on 16 vCPUs (AMD EPYC, Intel Xeon)."]}